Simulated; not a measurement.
{"formula": "CuSeF6", "space_group": "P-1", "property": "Bader charges", "method": {"name": "r²SCAN+U (U = 3 eV on Cu), with Bader's analysis of the density", "program": "our DFT code", "known_error": "In our tests on over 100 crystals, our DFT code's and VASP's mean charges of an element differed by 0.01 e in the median, and by about 0.3 e at most, in perchlorates, where our DFT code's match a calculation with all the electrons."}, "notes": ["A Bader charge is not an oxidation state: in a salt it's usually smaller, and in an alloy it also counts how the atoms share the space.", "Our own script averages the atoms' charges, and gives any maximum of the density on a bond between two like atoms of a non-metal or metalloid to those atoms.", "The remaining notes are on the crystal's structure and ground state.", "In our tests on five chlorides and bromides, the gap in r²SCAN with a U was up to 1.5 eV too narrow. We have tested no fluoride, whose gap may be several eV too narrow.", "r²SCAN+U can choose the wrong magnetic order, or give one to a crystal that really has none.", "With a U, an order of the d orbitals can distort a crystal far more than it really does."], "structure": {"cell": {"a": 4.999, "b": 5.086, "c": 5.373, "alpha": 91.81, "beta": 115.72, "gamma": 119.2}, "sites": [["Cu", "1a", 0, 0, 0], ["Se", "1g", 0, 0.5, 0.5], ["F", "2i", 0.1316, 0.8869, 0.7522], ["F", "2i", 0.1397, 0.7403, 0.2603], ["F", "2i", 0.4794, 0.6082, 0.7418]], "relaxed_in": "r²SCAN+U (U = 3 eV on Cu)", "starting_structure": "a calculated one from the Alexandria database"}, "values": {"mean_charges_e": {"Cu": 1.5, "Se": 2.4, "F": -0.65}, "mean_basin_volumes_Å3": {"Cu": 8.8, "Se": 9.4, "F": 14.0}}, "ground_state": {"method": "r²SCAN+U", "program": "our DFT code", "energy_above_hull_meV_per_atom": 143, "magnetic_order": "antiferromagnetic"}, "notes_on_the_results": {"notes": ["The remaining notes are on the crystal's structure and ground state.", "The crystal's relaxation began in space group R-3 with 8 atoms in the primitive cell, and didn't keep that symmetry."]}, "run_times": {"this_property": ["Our DFT code, r²SCAN+U single point with Bader charges (16 atoms, 192 k-points, spin-polarised): 31 s on 16 vCPUs (AMD EPYC)."]}}